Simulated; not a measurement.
{"formula": "CsMgMnCl6", "space_group": "C2", "property": "effective masses", "method": {"name": "r²SCAN+U+rVV10 without spin–orbit coupling or phonons, as the bare bands' conductivity masses, averaged over each edge's carriers at 300 K", "program": "The DFT code and BoltzTraP2 26.3.1"}, "notes": ["A carrier's mass is the harmonic mean over directions.", "The distance to the next band is the least at one k-point, among the states within 0.1 eV of the edge.", "A density-of-states mass is that of one band with both spins which would hold as many carriers.", "The moments are held in their order, which a real crystal may have lost at 300 K. Another order, even of nearly the same energy, can halve or double a heavy mass.", "These masses can depend strongly on the U, and with the same U two codes differed by a quarter in one of our tests. Real carriers in such a crystal may hop as small polarons, which are left out.", "Coordinates of k are in the reciprocal axes of the conventional cell.", "The remaining notes are on the crystal's structure and ground state.", "In our tests on five chlorides and bromides, the gap in r²SCAN with a U was up to 1.5 eV too narrow.", "r²SCAN+U+rVV10 can choose the wrong magnetic order, or give one to a crystal that really has none."], "caution": "Some of these results are doubtful; see the notes after them.", "structure": {"cell": {"a": 6.513, "b": 10.634, "c": 7.801, "beta": 92.74}, "sites": [["Cs", "2a", 0, 0, 0], ["Mg", "2b", 0, 0.668, 0.5], ["Mn", "2b", 0, 0.3226, 0.5], ["Cl", "4c", 0.1339, 0.4814, 0.6741], ["Cl", "4c", 0.1773, 0.1734, 0.6675], ["Cl", "4c", 0.1901, 0.8054, 0.6963]], "relaxed_in": "r²SCAN+U+rVV10 (U = 1.7 eV on Mn)", "starting_structure": "a calculated one from the Alexandria database"}, "values": {"electron_mass_mₑ": 8.7, "electron_masses_by_direction_mₑ": {"along b": 5.8, "along [101]": 6.8, "at 9° from [10−1]": 40}, "electron_density_of_states_mass_mₑ": 6.6, "effective_density_of_conduction_states_at_300_K_per_cm3": 4.2e+20, "conduction_bottom_at": "near k = (0, 0.6, 0.5)", "distance_to_the_next_conduction_band_of_its_spin_eV": 4.76, "distance_to_the_conduction_bottom_of_the_other_spin_eV": 2.61, "hole_mass_mₑ": 12, "hole_masses_by_direction_mₑ": {"at 6° from a": 6.0, "along b": 18, "at 6° from the normal to the ab plane": 27}, "hole_density_of_states_mass_mₑ": 5.9, "effective_density_of_valence_states_at_300_K_per_cm3": 3.6e+20, "valence_top_at": "Γ", "distance_to_the_next_valence_band_of_its_spin_eV": 0.56, "distance_to_the_valence_top_of_the_other_spin_eV": 0.65}, "ground_state": {"method": "r²SCAN+U+rVV10", "program": "dft", "energy_above_hull_meV_per_atom": 52, "magnetic_order": "ferromagnetic", "kind_of_order_is_decided_in_this_method": false}, "notes_on_the_results": {"notes": ["The gap of these bands, 0.78 eV, is well under HSE06's, 1.87, but HSE06 can overstate the gaps of such compounds, so either may be the nearer.", "The remaining notes are on the crystal's structure and ground state.", "The magnetic order is undecided, since the lowest states are too close to rank with confidence."], "on_the_method": {"known_error": "We have no test on magnets or on bands as narrow as its electrons' and holes', whose masses depend strongly on the functional and the U, and whose real carriers often hop as small polarons."}}, "run_times": {"this_property": ["r²SCAN+U+rVV10 single point with band energies, 5 runs (9 atoms, 144 k-points, spin-polarised): from 15 s (bands at 1 k-point) to 61 s (bands at 285 k-points) on 16 vCPUs (Intel Xeon), summing to 3.0 min.", "BoltzTraP2, band interpolation and Boltzmann transport (9 atoms, 2 bands, 308 irreducible k-points): 2 s on 4 vCPUs (AMD EPYC).", "Together these used 48 vCPU-minutes."]}}